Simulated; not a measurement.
{"formula": "Cs6ScS4", "space_group": "P6_3mc", "property": "relaxed structure and formation energy", "method": {"name": "r²SCAN+rVV10", "program": "dft"}, "notes": ["A learned potential took the relaxation's first steps, and DFT finished it. No distortion of lower symmetry was looked for, except any that an order of spins or orbitals brings, so the crystal may be unstable against one.", "In our tests the cohesive energies of 22 transition metals missed by 0.4 eV per atom on average, and a compound carries its elements' errors in proportion.", "A label such as Cs1 counts that element's sites, in the structure's order.", "The formation energy is relative to bcc Cs, hcp Sc (ferromagnetic in r²SCAN+rVV10, unlike the real metal; the moments lower that metal by about 40 meV per Sc atom) and orthorhombic S₈.", "r²SCAN+rVV10 can choose the wrong magnetic order, or give one to a crystal that really has none."], "structure": {"cell": {"a": 10.894, "c": 8.306}, "sites": [["Cs", "6c", 0.1353, 0.8647, 0], ["Cs", "6c", 0.4676, 0.5324, 0.302], ["Sc", "2b", "1/3", "2/3", 0.7045], ["S", "2b", "1/3", "2/3", 0.0007], ["S", "6c", 0.2105, 0.7895, 0.6067]], "relaxed_in": "r²SCAN+rVV10", "before_relaxation": {"source": "a calculated one from the Alexandria database", "space_group": "P6_3mc", "cell": {"a": 11.153, "c": 8.474}, "sites": [["Cs", "6c", 0.1361, 0.8639, 0], ["Cs", "6c", 0.4663, 0.5337, 0.3142], ["Sc", "2b", "1/3", "2/3", 0.7161], ["S", "2b", "1/3", "2/3", 0.0091], ["S", "6c", 0.2123, 0.7877, 0.6186]]}}, "values": {"formation_energy_eV_per_atom": -1.485, "cohesive_energy_eV_per_atom": 3.41, "band_gap_eV": 0.67, "gap_is_direct": true, "least_direct_gap_eV": 0.67, "density_g_per_cm3": 3.78, "volume_Å3_per_atom": 38.8, "magnetic_order": "antiferromagnetic", "kind_of_order_is_decided_in_this_method": true, "net_moment_μB_per_formula_unit": 0.0, "dimensions_of_bonding": 3, "is_polar": true, "nearest_neighbours_Å": {"Sc–S": 2.46, "Cs–S": 3.51}, "neighbours": {"Cs1": "4 S (1 at 3.56, 2 at 3.60 and 1 at 3.74 Å) [CsS₄, with angles of 67, 99, 107 and 146°]", "Cs2": "6 S (5 at 3.51 to 3.66 and 1 at 4.10 Å), 1 Sc at 3.84 Å and 4 Cs (2 at 4.09 and 2 at 4.15 Å)", "Sc": "4 S at 2.46 Å [ScS₄ tetrahedron]", "S1": "1 Sc at 2.46 Å and 9 Cs (3 at 3.56, 3 at 3.74 and 3 at 4.10 Å)", "S2": "1 Sc at 2.46 Å and 7 Cs at 3.51 to 3.66 Å"}, "energy_above_hull_meV_per_atom": null}, "notes_on_the_results": {"notes": ["The energy above the hull has no value, since the competing phases weren't searched for spins that no one atom holds, which could lower them too. Nor were the elements, so the formation energy may be too low.", "The spin density's absolute value adds up to 0.82 μB per formula unit, and the moments within atomic spheres, without their signs, to 0.05. Before it's relaxed, this state lies 14.2 meV per atom below the one without spin. DFT often gives a crystal a spread spin that the real one lacks, so that spin, and any gap that it opens, may not be real.", "The lowest ferromagnetic state lies 4.1 meV per atom above this one, with the full k-points and before either is relaxed.", "The band gap is direct, at L. The valence bands are as high at H, to within 0.01 eV.", "Another pattern of the spins is too close in energy to rank, so the pattern is in doubt, and with it the bands near the Fermi level."], "on_the_method": {"known_error": "On compounds with a large volume per atom in our tests, it missed measured formation enthalpies by 0.06 eV per atom and volumes by 1.7% on average. Its competing phases and elements may have used any of our builds. Put on one zero, their energies agreed within 0.13 meV per atom in nine of ten, but about one magnetic run in fifty ended in another state."}}, "run_times": {"relaxation_and_ground_state": ["The learned potential PET-MAD, first guess at the structure, which DFT may not use (22 atoms): 15 s on 4 vCPUs (AMD EPYC).", "r²SCAN+rVV10 single point, 4 runs (22 atoms): from 11 s (80 k-points, light settings) to 28 s (80 k-points, spin-polarised, light settings) on 16 vCPUs (Intel Xeon), summing to 86 s.", "r²SCAN+rVV10 relaxation, 3 runs (22 atoms): from 32 s (150 k-points, 2 steps) to 58 s (80 k-points, 4 steps) on 16 vCPUs (Intel Xeon), summing to 2.1 min.", "r²SCAN+rVV10 single point, 12 runs: from 79 s (22 atoms, 4×4×4 k-mesh, light settings) to 16 min (22 atoms, 150 k-points, spin-polarised) on 4 vCPUs (Intel Xeon), summing to 50 min.", "r²SCAN+rVV10 single point, 3 runs (44 atoms, spin-polarised): from 94 s to 2.5 min (both of those: 32 k-points, light settings) on 16 vCPUs (Intel Xeon), summing to 5.8 min.", "r²SCAN+rVV10 relaxation (22 atoms, 150 k-points, spin-polarised, 5 steps): 8.4 min on 16 vCPUs (Intel Xeon).", "r²SCAN+rVV10 single point with band energies, 4 runs (22 atoms, 150 k-points, spin-polarised): from 2.5 min (bands at 48 k-points) to 5.5 min (bands at 60 k-points) on 16 vCPUs (Intel Xeon), summing to 16 min.", "Together these used 13 vCPU-hours."]}}